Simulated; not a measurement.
{"formula": "Rb2Tm2NpSe6", "space_group": "C2/m", "property": "magnetic ground state among collinear orders", "method": {"name": "r²SCAN+rVV10", "program": "our DFT code", "known_error": "On compounds of Ce, Yb and the actinides in our tests, it told rightly whether a magnet has a net moment or is an antiferromagnet in 29 of 41, and gave moments to 30 of 43 that have no magnetic order."}, "notes": ["The moments are spins alone, and a site's is that within a sphere whose radius is about 0.4 of its atom's shortest bond.", "A label such as Se1 counts that element's sites, in the structure's order.", "Tm is calculated as trivalent, with its 4f electrons held in the core, so their moment and levels are left out. Its PAW file is pslibrary's, regenerated with an added f projector that was set by agreement with VASP.", "Tm's empty 4f level may really lie below the conduction band, and narrow the gap.", "A partly filled 5f shell has several states in r²SCAN, and a calculation can end in one that is up to 0.1 eV per atom above the lowest, with another gap and another ranking of the magnetic orders.", "The moments on neptunium are the spins alone, without the orbital moment, which opposes the spin and is usually as large or larger. The real moments on neptunium, and their order, may be quite different, or they may vanish.", "r²SCAN puts the filled 5f levels of neptunium too high and the empty ones too low, so the real gap may be much wider than r²SCAN's.", "The nearest spins form triangles, whose three spins can't all be opposed. So a non-collinear order, which this search leaves out, may be lower."], "caution": "Some of these results are doubtful; see the notes after them.", "structure": {"cell": {"a": 7.09, "b": 12.297, "c": 8.397, "beta": 106.48}, "sites": [["Rb", "4g", 0, 0.1674, 0], ["Tm", "4h", 0, 0.3333, 0.5], ["Np", "2c", 0, 0, 0.5], ["Se", "4i", 0.2698, 0, 0.3076], ["Se", "8j", 0.2316, 0.1666, 0.6925]], "relaxed_in": "r²SCAN+rVV10", "starting_structure": "a calculated one from the Alexandria database"}, "values": {"magnetic_order_without_4f_moments": "antiferromagnetic", "kind_of_order_is_decided_in_this_method": true, "net_moment_without_4f_moments_μB_per_formula_unit": 0.0, "site_moments_without_4f_moments_μB": {"Np": [3.05, -3.05], "Se1": [0.03, -0.03], "Se2": [0.03, -0.03]}, "list_of_orders": [{"order": "the ground state's order (spins opposed in 2/3 of the Np–Np pairs at 7.10 Å and none at 8.40 Å)", "energy_meV_per_magnetic_atom": -1.4}, {"order": "spins opposed in 2/3 of the Np–Np pairs at 7.10 Å and all at 8.40 Å", "energy_meV_per_magnetic_atom": -1.2}, {"order": "spins opposed in none of the Np–Np pairs at 7.10 Å and all at 8.40 Å", "energy_meV_per_magnetic_atom": -0.3}, {"order": "parallel spins", "energy_meV_per_magnetic_atom": 0}]}, "ground_state": {"method": "r²SCAN+rVV10", "program": "our DFT code", "energy_above_hull_meV_per_atom": 8}, "notes_on_the_results": {"notes": ["By their coarse meshes of k-points, the list's energies can be several meV off.", "Spins are opposed in 2/3 of the Np–Np pairs at 7.10 Å and in none at 8.40 Å. The spins form alternating (010) layers, 6.1 Å apart. With its spins parallel, the net moment is 3.00 μB per formula unit, which counts the spin outside the spheres too.", "This is the lowest state found from six collinear starts. The list's distances and energies, per Np, are from rougher runs with fewer k-points, on the structure relaxed from parallel spins. With the full k-points, and relaxed only where that promised a gain, this state lies 1.1 meV per Np below parallel spins. Relaxing this order promised next to no gain, so its structure is the one to which the parallel start relaxed. The list leaves out further states, from +237 up.", "A further run with spin–orbit coupling gave no result, since in it the electrons did not reach self-consistency."]}}